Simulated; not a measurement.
{"title": "Selective deposition: Hf(OiPr)₄ [tetraisopropoxohafnium] on a layer of the inhibitor SiMe₃(NMe₂) [(dimethylamino)trimethylsilane] on amorphous HfO₂ with 6.7 OH per nm²", "layer": {"each_molecule_binds_by": "SiMe₃(NMe₂) + H* → SiC₃H₉* + C₂H₇N", "note": "The layer is taken as given here, whether or not it would form and last at a process's temperature."}, "notation": "A star marks what is bound to the surface, and an inhibitor's group is written as its formula in square brackets.", "series": [{"series": "Selective deposition: Hf(OiPr)₄ [tetraisopropoxohafnium] on a layer of SiMe₃(NMe₂) [(dimethylamino)trimethylsilane] on each surface", "what_changes": "the surface"}, {"series": "Selective deposition: each precursor on a layer of SiMe₃(NMe₂) [(dimethylamino)trimethylsilane] on amorphous HfO₂ with 6.7 OH per nm²", "what_changes": "the precursor"}, {"series": "Selective deposition: Hf(OiPr)₄ [tetraisopropoxohafnium] on a layer of each inhibitor on amorphous HfO₂ with 6.7 OH per nm²", "what_changes": "the inhibitor"}], "method": {"slab": "The slab was cut from a glass that the learned potential PET-MAD-S 1.6 quenched from the melt, and that r²SCAN+rVV10 relaxed to zero stress. Its lower part is held, and carries three split water molecules. That potential placed the water, and annealed the slab, and r²SCAN+rVV10 then chose among several forms. Learned potentials proposed the layer's packing. For this record DFT relaxed all but the 49 held atoms of the slab's 141 (Hf₂₈Si₃C₉H₃₈O₆₃), in a periodic cell of 11.05 by 10.82 Å at 92° (1.19 nm²) that is 32.5 Å high. Those atoms and that height are the full layer's.", "dft": "Plane-wave PAW DFT, with a cutoff of 540 eV (around which the plane waves fade out), the Γ point alone, Gaussian smearing of 0.01 eV and a dipole correction. Each gas is one molecule in a box, at the same cutoff. Structures were converged on r²SCAN+rVV10's own forces, to 0.05 eV/Å, or at worst 0.1, unless a doubt says otherwise, by our optimiser, in which a learned potential only chooses the next point. Each energy is then a single point with a search for lower electronic states, magnetic ones included. The values in HSE06-D3(BJ), optB88-vdW, rev-vdW-DF2 and ωB97M-V are such single points on r²SCAN+rVV10's structures, and not those methods' own minima or saddles.", "search": "The structures were proposed by the potential PET-MAD (PET-MAD-S 1.6, learned from r²SCAN without spin), with D3(BJ) added. For binding, the whole precursor was dropped on the layer from up to 30 starts, and the lowest were briefly annealed with the layer. A reaction's own start counts as bound too, unless the potential's way in to it has a hump that would hinder it. A lower start behind such a hump is noted, or listed as a reaction if it binds by over 1.8 eV. Each search's energies count from the lowest, in DFT, of a few forms of the layer alone, among them any lower one that it had itself made. These reactions were searched, unless a note says otherwise: the sort that is fastest on the clean face and up to two others, at the roomiest places that the layer leaves, and the likeliest of a few sorts of attack on the inhibitor. For each, the precursor was lowered into the layer from up to 30 starts, held with its bonds half made, and annealed. The lowest structures were climbed to saddles, or scanned along those bonds. Where the top was low, the precursor was also drawn back out by stages, to look for a higher point on its way in. DFT then converged the best path's top and its products, but didn't follow the path between them. A saddle has a negative curvature in DFT along the reacting bonds, and may have soft unstable motions besides. Where none was reached, the top is a structure that springs held, without the springs' energy, which can lie above or below the true saddle. Where the way in has a top too, the values are for the one whose free energy at 500 K is estimated to be higher, and each rate takes whichever is higher by its own method and temperature. A second learned potential also annealed some of the best structures, and its structure is used where DFT found that clearly lower. A lower pose or path, or another reaction altogether, may exist.", "states": "All of these are r²SCAN+rVV10's, unless a key names another method. An atom's number is its place in the cell, and a bonded neighbour is any atom within about 1.3 times the sum of the covalent radii, which at a saddle can be a mere contact. Energies count from the surface before the step, with any arriving gas far away. A slab's gap and edges are those of the whole thin slab at its k-points, surface states and underside included, so they aren't the material's own. The dipole is the whole cell's, and is positive where its positive end is on top. The room above a site is the mean distance to the inhibitors' nearest heavy atom from points 1.5, 3 and 4.5 Å above it, each counted up to 6 Å. Positions are those of the precursor and the atoms that hold it, with the vacuum along +z.", "rates": "Rates are by transition-state theory, from each named method's energies on r²SCAN+rVV10's structures, with a value for each temperature. The spread is the range of the methods' logarithms. rev-vdW-DF2 and optB88-vdW are close kin, so their agreement shows little. Gases are ideal, with their translation, rigid rotation, symmetry number and spin. Calculated vibrations are r²SCAN+rVV10's harmonic ones, of the whole molecule and of the surface's light atoms that it engages. A small imaginary one counts as real, and any under 50 cm⁻¹ is raised to that. Estimated vibrations come from a rule of ours, which turns a gas's rigid motions into soft vibrations and is fitted to calculated ones, so their prefactors are only typical ones. On 919 calculated states, most of them outside that fit, it misses the free energy's thermal part by 12% on average (about 13-fold in a rate at 280 °C), and by far more with bulky ligands, so it's shifted to match a like calculated state where there is one. For a bulky precursor that is bonded or reacting on an insulator's layer, that shift instead comes from fits of ours to how tightly its structure is held, made on about 4,000 calculated states. With each face left out in turn, they miss those states' thermal part by 5% on average (about threefold in a rate at 250 °C). They're less sure in the most crowded states, and at a top that is no saddle. Every site is taken to cover 0.2 nm², to match the calculated one, to ignore its neighbours and to trap each molecule that strikes it while it's empty. Desorption follows from that by detailed balance. “At once” marks a constant over kT/h, about 10¹³ s⁻¹, where this theory fails and no spread is given. A reaction's rate is how fast an unreacted site is converted for good, if that were its only reaction. A product can fall back until its by-product leaves, or until a further step uses it up, which is assumed to take a second. Only the time that a site spends unreacted is counted, so a rate can exceed that step's. A reaction with no barrier, whose product lies below the bound molecule, is taken straight from the gas, with no wait as that molecule, so its rate is an upper limit. The rate includes the wait for a molecule, so it can't exceed the collisions, and methods that all reach that limit may still differ on the barrier. Tunnelling, other conformers and a weakly bound molecule's free gliding are left out, so the spread isn't the whole error. These are single steps on an ideal face, and not rates of growth."}, "known_errors": ["This method's transition states missed our check against measurements: r²SCAN+rVV10 put 18 of 19, mostly of small molecules on silicon and metals, lower against the gas than experiments do, and was off by 0.38 eV on average (76% of their mean size, or 3.7 decades in a rate at 250 °C), and rev-vdW-DF2 by 0.30 eV (59%). A second check judged r²SCAN+rVV10's mean errors by pass marks that we fixed beforehand. Its measurements are mostly of small molecules, and its desorptions mostly of weakly bound ones, near 200 K. The 55 free-energy barriers to desorption from metals were 22% off, mostly too high, which passes, but is no better than guessing one value for all (rev-vdW-DF2 was 30% off, mostly too low, and misses). Without Au and Ag r²SCAN+rVV10's error is 32%, which would miss. The 31 on bare oxides and graphite were 18% off, which passes (rev-vdW-DF2 was 29% off, and misses). The 20 prefactors of desorption were 1.5 decades off, mostly too high, which only just passes, but is no better than guessing one value for all. The 16 free-energy barriers to a first reaction on metals were 26% off, mostly too low, which misses (rev-vdW-DF2 was 26% off, mostly too low, and misses). The 14 free-energy barriers to a layer's decomposition on metals were 51% off, mostly too high, which misses, and is no better than guessing one value for all (rev-vdW-DF2 was 50% off, and misses). The worst was four times too high, in a perfect layer that left its fragments no free site, and 3 more layers gave no value. The 10 chances that a precursor reacts at a collision were 4.2 decades off, too high in 8, which misses, and is no better than guessing one value for all (rev-vdW-DF2 was 4.0 decades off, too high in 8, and misses). About half of those references are our estimates from the dose that saturates a face, whereas the calculation is for its best site. The 12 chances that H₂ or CH₄ reacts at a collision with a metal were 1.6 decades off, too high in 12, which passes (rev-vdW-DF2 was 1.0 decades off, too high in 10, and passes). The 43 full layers' densities were 27% off, which misses. On metals the outcome was right for 42 of 43 molecules that react on heating, and 18 of 27 that leave whole, which misses. Another 5 of its slowest cases hadn't ended. No rate was checked for a precursor of Mo, Ru or Hf, on a native oxide, or for any precursor on a layer.", "The layer is one packing in a small periodic cell, on an ideal slab, and a missing molecule repeats in every cell. A real layer has a range of gaps, and boundaries and dirt, and can spread aside to make room. A co-reactant can also change it, as by hydrolysing a silane's remaining ligands. So these numbers don't say whether a real film grows. No barrier in a layer has been checked against a measurement.", "Forty cases on layers were searched again, from another seed and with twice the effort. In r²SCAN+rVV10, 76 bound states moved by 0.06 eV on average (5% of the binding), and three were lower by 0.2 to 0.9 eV. 126 reactions' tops moved by 0.15 eV (13% of their mean distance from the gas's level): 12 were lower by 0.2 to 1.3 eV, and 14 higher by 0.2 to 1.0. So the fastest rate at 250 °C moved over a hundredfold on 17 of 75 faces. Both searches share their potentials and their rules for sites, and can miss the same path.", "Outside the rates, energies are electronic ones, extrapolated to no smearing, with no zero-point, thermal or entropy terms and no spin–orbit coupling. They hold for this slab and coverage, and the slab's size wasn't varied for this case.", "These are calculated steps on ideal slabs, and no forecast of whether or where a film grows, even where the methods agree. A rule that we built on such steps called 22 of 50 published cases of selective deposition rightly (44%), where always saying “no selectivity” gets 25."], "doubts": ["This is one patch of 1.2 nm² of one glass, whose sites differ from each other and from other patches'."], "on_the_full_layer": {"the_layer_alone": {"room_above_the_roomiest_site_Å": 3.7, "gap_eV": {"r²SCAN+rVV10": 4.37, "HSE06-D3(BJ)": 5.39}, "band_edges_from_the_vacuum_eV": {"r²SCAN+rVV10": {"highest_filled": -5.53, "lowest_empty": -1.16}, "HSE06-D3(BJ)": {"highest_filled": -6.22, "lowest_empty": -0.83}}, "dipole_e_Å": 0.61}, "binding": {"doubts": ["Some of these results are doubtful; see the notes after them."], "value": {"quantity": "adsorption energy of the whole precursor, which is negative where it binds", "eV": {"r²SCAN+rVV10": -1.06, "HSE06-D3(BJ)": -1.18, "optB88-vdW": -1.46, "rev-vdW-DF2": -0.88, "ωB97M-V": -1.24}, "agreement": "The slab's 5 methods with dispersion agree on the sign, and span 0.58 eV, or 55% of r²SCAN+rVV10's value."}, "held_by": "no bond or hydrogen bond, going by distances", "shortest_distances_Å": {"its H to the face's H": 2.0}, "height_of_its_Hf_above_the_undisturbed_layer's_highest_heavy_atom_Å": 1.3, "bader_charge_of_the_bound_molecule_e": 0.0, "notes_on_the_results": {"doubts": ["The bound precursor comes within 2.4 Å of its periodic image, so its energy includes that contact."]}}, "reactions": [{"sort": "exchange of its OiPr with the face's O–H", "equation": "O–H* + Hf(OiPr)₄ → O–Hf(OiPr)₃* + iPrOH"}, {"sort": "an attack across the Si–O bond that anchors the inhibitor", "equation": "O–[C₃H₉Si]* + Hf(OiPr)₄ → O–Hf(OiPr)₃* + [C₃H₉Si]OiPr", "outcome": "DFT converged a saddle, which in the learned potential leads from the whole precursor to the products. On the way in between the inhibitors, the potential found no hump that lay above both its own top of the reaction and a level 1.1 eV under the gas.", "values": [{"quantity": "energy of the saddle, from the layer and the gas apart", "eV": {"r²SCAN+rVV10": 0.08, "HSE06-D3(BJ)": 0.19, "optB88-vdW": -0.22, "rev-vdW-DF2": 0.4, "ωB97M-V": -0.16}, "agreement": "The slab's 5 methods with dispersion disagree on the sign, and span 0.62 eV, about a value near zero."}, {"quantity": "barrier, from the bound precursor to the saddle", "eV": {"r²SCAN+rVV10": 1.13, "HSE06-D3(BJ)": 1.37, "optB88-vdW": 1.24, "rev-vdW-DF2": 1.27, "ωB97M-V": 1.09}, "agreement": "The slab's 5 methods with dispersion span 0.28 eV, or 25% of r²SCAN+rVV10's value."}, {"quantity": "reaction energy with all the products on the surface, from the layer and the gas apart", "eV": {"r²SCAN+rVV10": -0.9, "HSE06-D3(BJ)": -0.82, "optB88-vdW": -1.15, "rev-vdW-DF2": -0.53, "ωB97M-V": -1.1}, "agreement": "The slab's 5 methods with dispersion agree on the sign, and span 0.62 eV, or 69% of r²SCAN+rVV10's value."}, {"quantity": "reaction energy with its last product in the gas, from the layer and the gas apart", "eV": {"r²SCAN+rVV10": -0.56, "HSE06-D3(BJ)": -0.56, "optB88-vdW": -0.67, "rev-vdW-DF2": -0.45, "ωB97M-V": -0.57}, "agreement": "The slab's 5 methods with dispersion agree on the sign, and span 0.22 eV, or 39% of r²SCAN+rVV10's value."}], "states": [{"state": "the reaction's top", "energy_eV": 0.08, "lengths_Å": {"Si129–O146": 1.84, "Hf142–O102": 2.13, "Si129–O102": 2.29, "Hf142–O146": 2.16}, "height_of_its_Hf_above_the_undisturbed_layer's_highest_heavy_atom_Å": -0.8, "bonded_neighbours_Å": {"O102": "Hf142 2.13, Hf55 2.14", "Si129": "O146 1.84, C130 1.89, C134 1.89, C138 1.91", "Hf142": "O157 1.93, O179 1.95, O168 1.99, O102 2.13, O146 2.16", "O146": "C144 1.46, Si129 1.84, Hf142 2.16"}, "bader_charges_e": {"O102": -1.4, "Si129": 2.96, "Hf142": 2.68, "O146": -1.36}, "gap_eV": {"r²SCAN+rVV10": 4.29, "HSE06-D3(BJ)": 5.18}, "dipole_e_Å": 0.89}, {"state": "the products on the surface", "energy_eV": -0.9, "lengths_Å": {"Si129–O146": 1.72, "Hf142–O102": 2.0, "Si129–O102": 3.58, "Hf142–O146": 2.46}, "height_of_its_Hf_above_the_undisturbed_layer's_highest_heavy_atom_Å": -0.9, "bonded_neighbours_Å": {"O102": "Hf55 2.00, Hf142 2.00", "Si129": "O146 1.72, C138 1.84, C134 1.84, C130 1.88", "Hf142": "O157 1.93, O168 1.98, O179 1.98, O102 2.00, O146 2.46", "O146": "C144 1.48, Si129 1.72, Hf142 2.46"}, "bader_charges_e": {"O102": -1.32, "Si129": 3.03, "Hf142": 2.67, "O146": -1.38}, "gap_eV": {"r²SCAN+rVV10": 4.35, "HSE06-D3(BJ)": 5.0}, "dipole_e_Å": 1.02}, {"state": "the surface without what leaves", "energy_eV": -0.56, "lengths_Å": {"Hf142–O102": 1.92}, "height_of_its_Hf_above_the_undisturbed_layer's_highest_heavy_atom_Å": -1.0, "bonded_neighbours_Å": {"O102": "Hf142 1.92, Hf55 2.01", "Hf142": "O102 1.92, O179 1.92, O157 1.93, O168 1.97"}, "bader_charges_e": {"O102": -1.31, "Hf142": 2.61}, "gap_eV": {"r²SCAN+rVV10": 4.36, "HSE06-D3(BJ)": 5.29}, "dipole_e_Å": 0.74}]}], "not_searched": ["The clean face's reaction Hf(OiPr)₄ → Hf(OiPr)₃* + OiPr* wasn't searched here."], "rates": {"celsius": [150, 250, 350], "gas_pressure_Pa": 10, "log10_collisions_with_a_site_per_second": [4.1, 4.1, 4.0], "the_whole_molecule": {"vibrations": "estimated", "entropy_of_adsorption_J_per_mol_K_at_250_C_and_1_bar": -230, "desorption": {"log10_prefactor_per_second_at_250_C": 19.9, "arrhenius_activation_energy_eV_at_250_C": {"r²SCAN+rVV10": 0.94, "rev-vdW-DF2": 0.76, "optB88-vdW": 1.34, "HSE06-D3(BJ)": 1.07, "ωB97M-V": 1.13}, "log10_rate_constant_per_second": {"r²SCAN+rVV10": [8.6, 10.8, 12.2], "rev-vdW-DF2": [10.8, 12.5, "at once"], "optB88-vdW": [3.9, 6.9, 9.0], "HSE06-D3(BJ)": [7.1, 9.6, 11.2], "ωB97M-V": [6.4, 9.0, 10.7], "spread": [6.9, 5.6, null]}}, "log10_share_of_sites_taken_if_it_did_not_react": {"r²SCAN+rVV10": [-4.5, -6.7, -8.2], "rev-vdW-DF2": [-6.7, -8.5, -9.7], "optB88-vdW": [-0.2, -2.9, -5.0], "HSE06-D3(BJ)": [-3.0, -5.5, -7.2], "ωB97M-V": [-2.3, -4.9, -6.7], "spread": [6.5, 5.6, 4.7]}}, "reactions": [{"equation": "O–H* + Hf(OiPr)₄ → O–Hf(OiPr)₃* + iPrOH"}, {"equation": "O–[C₃H₉Si]* + Hf(OiPr)₄ → O–Hf(OiPr)₃* + [C₃H₉Si]OiPr, where the inhibitor's group is in square brackets", "vibrations": "calculated and estimated", "over_its_transition_state_from_the_bound_molecule": {"log10_prefactor_per_second_at_250_C": 8.1, "log10_rate_constant_per_second": {"r²SCAN+rVV10": [-5.4, -2.8, -1.0], "rev-vdW-DF2": [-7.0, -4.1, -2.1], "optB88-vdW": [-6.6, -3.8, -1.9], "HSE06-D3(BJ)": [-8.2, -5.0, -2.9], "ωB97M-V": [-4.8, -2.3, -0.6], "spread": [3.4, 2.7, 2.3]}}, "log10_rate_per_site_per_second_if_it_were_the_only_reaction": {"r²SCAN+rVV10": [-9.9, -9.5, -9.2], "rev-vdW-DF2": [-13.7, -12.6, -11.8], "optB88-vdW": [-6.8, -6.7, -6.9], "HSE06-D3(BJ)": [-11.2, -10.6, -10.1], "ωB97M-V": [-7.1, -7.2, -7.3], "spread": [6.9, 5.9, 4.9]}}]}}, "on_the_layer_with_one_molecule_missing": {"the_layer_alone": {"room_above_the_roomiest_site_Å": 4.4, "gap_eV": {"r²SCAN+rVV10": 4.33, "HSE06-D3(BJ)": 5.29}, "band_edges_from_the_vacuum_eV": {"r²SCAN+rVV10": {"highest_filled": -5.56, "lowest_empty": -1.23}, "HSE06-D3(BJ)": {"highest_filled": -6.25, "lowest_empty": -0.97}}, "dipole_e_Å": 0.58}, "binding": {"value": {"quantity": "adsorption energy of the whole precursor, which is negative where it binds", "eV": {"r²SCAN+rVV10": -1.24, "HSE06-D3(BJ)": -1.42, "optB88-vdW": -1.59, "rev-vdW-DF2": -1.05, "ωB97M-V": -1.38}, "agreement": "The slab's 5 methods with dispersion agree on the sign, and span 0.54 eV, or 44% of r²SCAN+rVV10's value."}, "held_by": "no bond or hydrogen bond, going by distances", "shortest_distances_Å": {"its Hf to an inhibitor's H": 3.04}, "height_of_its_Hf_above_the_undisturbed_layer's_highest_heavy_atom_Å": -0.2, "bader_charge_of_the_bound_molecule_e": 0.0}, "reactions": [{"sort": "exchange of its OiPr with the face's O–H", "equation": "O–H* + Hf(OiPr)₄ → O–Hf(OiPr)₃* + iPrOH", "outcome": "DFT converged a saddle, which in the learned potential leads from the whole precursor to the products. On the way in between the inhibitors, the potential found no hump that lay above both its own top of the reaction and a level 1.1 eV under the gas.", "values": [{"quantity": "energy of the saddle, from the layer and the gas apart", "eV": {"r²SCAN+rVV10": -1.19, "HSE06-D3(BJ)": -1.24, "optB88-vdW": -1.39, "rev-vdW-DF2": -0.71, "ωB97M-V": -1.35}, "agreement": "The slab's 5 methods with dispersion agree on the sign, and span 0.68 eV, or 57% of r²SCAN+rVV10's value."}, {"quantity": "barrier, from the bound precursor to the saddle", "eV": {"r²SCAN+rVV10": 0.04, "HSE06-D3(BJ)": 0.18, "optB88-vdW": 0.2, "rev-vdW-DF2": 0.33, "ωB97M-V": 0.03}, "agreement": "The slab's 5 methods with dispersion span 0.30 eV, about a value near zero."}, {"quantity": "that top less the same reaction's on the clean face, each from its own reactants apart, in its own cell and at its own best site, which needn't be the same one", "eV": {"r²SCAN+rVV10": 1.49, "HSE06-D3(BJ)": 1.46, "optB88-vdW": 1.2, "rev-vdW-DF2": 1.41, "ωB97M-V": 1.4}, "agreement": "The slab's 5 methods with dispersion agree on the sign, and span 0.29 eV, or 19% of r²SCAN+rVV10's value."}, {"quantity": "reaction energy with all the products on the surface, from the layer and the gas apart", "eV": {"r²SCAN+rVV10": -1.37, "HSE06-D3(BJ)": -1.42, "optB88-vdW": -1.58, "rev-vdW-DF2": -0.88, "ωB97M-V": -1.63}, "agreement": "The slab's 5 methods with dispersion agree on the sign, and span 0.75 eV, or 55% of r²SCAN+rVV10's value."}, {"quantity": "reaction energy with its last product in the gas, from the layer and the gas apart", "eV": {"r²SCAN+rVV10": -0.78, "HSE06-D3(BJ)": -1.02, "optB88-vdW": -1.09, "rev-vdW-DF2": -0.6, "ωB97M-V": -0.92}, "agreement": "The slab's 5 methods with dispersion agree on the sign, and span 0.49 eV, or 63% of r²SCAN+rVV10's value."}], "states": [{"state": "the reaction's top", "energy_eV": -1.19, "lengths_Å": {"H100–O145": 1.24, "Hf130–O77": 2.14, "O99–H100": 1.2, "H103–O99": 0.97, "Hf130–O145": 2.12, "O77–H103": 2.34}, "height_of_its_Hf_above_the_undisturbed_layer's_highest_heavy_atom_Å": -2.7, "bonded_neighbours_Å": {"O77": "Hf73 2.08, Hf130 2.14, Hf74 2.21", "O99": "H103 0.97, H100 1.20, Hf71 2.17", "H100": "O99 1.20, O145 1.24", "H103": "O99 0.97", "Hf130": "O167 1.93, O156 1.94, O134 2.03, O145 2.12, O77 2.14", "O145": "H100 1.24, C143 1.44, Hf130 2.12"}, "bader_charges_e": {"O77": -1.39, "O99": -1.26, "H100": 0.64, "H103": 0.58, "Hf130": 2.67, "O145": -1.21}, "gap_eV": {"r²SCAN+rVV10": 4.38, "HSE06-D3(BJ)": 5.5}, "dipole_e_Å": 0.66}, {"state": "the products on the surface", "energy_eV": -1.37, "lengths_Å": {"H100–O145": 1.01, "Hf130–O77": 2.1, "O99–H100": 1.65, "H103–O99": 0.97, "Hf130–O145": 2.24, "O77–H103": 3.06}, "height_of_its_Hf_above_the_undisturbed_layer's_highest_heavy_atom_Å": -2.7, "bonded_neighbours_Å": {"O77": "Hf73 2.09, Hf130 2.10, Hf74 2.24", "O99": "H103 0.97, Hf71 2.06", "H100": "O145 1.01", "H103": "O99 0.97", "Hf130": "O167 1.93, O156 1.94, O134 1.99, O77 2.10, O145 2.24", "O145": "H100 1.01, C143 1.45, Hf130 2.24"}, "bader_charges_e": {"O77": -1.39, "O99": -1.26, "H100": 0.65, "H103": 0.56, "Hf130": 2.67, "O145": -1.22}, "gap_eV": {"r²SCAN+rVV10": 4.39, "HSE06-D3(BJ)": 5.38}, "dipole_e_Å": 0.78}, {"state": "the surface without what leaves", "energy_eV": -0.78, "lengths_Å": {"Hf130–O77": 1.97, "H103–O99": 0.96, "O77–H103": 3.24}, "height_of_its_Hf_above_the_undisturbed_layer's_highest_heavy_atom_Å": -2.8, "bonded_neighbours_Å": {"O77": "Hf130 1.97, Hf73 2.09, Hf74 2.36", "O99": "H103 0.96, Hf71 1.99", "H103": "O99 0.96", "Hf130": "O134 1.91, O167 1.93, O156 1.95, O77 1.97"}, "bader_charges_e": {"O77": -1.37, "O99": -1.26, "H103": 0.57, "Hf130": 2.61}, "gap_eV": {"r²SCAN+rVV10": 4.34, "HSE06-D3(BJ)": 5.31}, "dipole_e_Å": 0.77}]}, {"sort": "an attack across the Si–O bond that anchors the inhibitor", "equation": "O–[C₃H₉Si]* + Hf(OiPr)₄ → O–Hf(OiPr)₃* + [C₃H₉Si]OiPr", "outcome": "No barrier to the change of bonds was calculated, since in the learned potential this path's top lay over 0.4 eV under the gas, and the precursor didn't stay whole at its start.", "values": [{"quantity": "reaction energy with all the products on the surface, from the layer and the gas apart", "eV": {"r²SCAN+rVV10": -1.96, "HSE06-D3(BJ)": -1.98, "optB88-vdW": -2.2, "rev-vdW-DF2": -1.5, "ωB97M-V": -2.2}, "agreement": "The slab's 5 methods with dispersion agree on the sign, and span 0.70 eV, or 36% of r²SCAN+rVV10's value."}, {"quantity": "reaction energy with its last product in the gas, from the layer and the gas apart", "eV": {"r²SCAN+rVV10": -1.2, "HSE06-D3(BJ)": -1.22, "optB88-vdW": -1.27, "rev-vdW-DF2": -1.02, "ωB97M-V": -1.17}, "agreement": "The slab's 5 methods with dispersion agree on the sign, and span 0.25 eV, or 21% of r²SCAN+rVV10's value."}], "states": [{"state": "the products on the surface", "energy_eV": -1.96, "lengths_Å": {"Si117–O134": 1.69, "Hf130–O102": 1.99, "Si117–O102": 3.26, "Hf130–O134": 2.55}, "height_of_its_Hf_above_the_undisturbed_layer's_highest_heavy_atom_Å": -2.3, "bonded_neighbours_Å": {"O102": "Hf55 1.95, Hf130 1.99", "Si117": "O134 1.69, C118 1.86, C126 1.87, C122 1.88", "Hf130": "O145 1.93, O102 1.99, O156 2.04, O167 2.09, O99 2.25, O134 2.55", "O134": "C132 1.46, Si117 1.69, Hf130 2.55"}, "bader_charges_e": {"O102": -1.29, "Si117": 3.03, "Hf130": 2.71, "O134": -1.4}, "gap_eV": {"r²SCAN+rVV10": 4.35, "HSE06-D3(BJ)": 5.46}, "dipole_e_Å": 0.66}, {"state": "the surface without what leaves", "energy_eV": -1.2, "lengths_Å": {"Hf130–O102": 1.97}, "height_of_its_Hf_above_the_undisturbed_layer's_highest_heavy_atom_Å": -2.6, "bonded_neighbours_Å": {"O102": "Hf55 1.96, Hf130 1.97", "Hf130": "O145 1.92, O102 1.97, O156 2.01, O167 2.10, O99 2.16"}, "bader_charges_e": {"O102": -1.29, "Hf130": 2.67}, "gap_eV": {"r²SCAN+rVV10": 4.31, "HSE06-D3(BJ)": 5.34}, "dipole_e_Å": 0.65}], "positions_Å": {"the products on the surface": "Hf55 4.21 4.94 16.93; O99 6.80 7.49 17.17; O102 5.05 5.79 18.48; Si117 7.59 4.42 19.99; C118 5.90 3.96 20.61; C122 8.81 3.73 21.24; C126 8.09 3.80 18.29; Hf130 5.75 7.52 19.15; C131 9.58 7.25 18.76; C132 9.12 6.59 20.03; C133 9.20 7.47 21.25; O134 7.74 6.10 19.88; H135 10.63 7.52 18.85; H136 9.00 8.16 18.56; H137 9.48 6.58 17.91; H138 9.75 5.71 20.19; H139 8.89 6.92 22.15; H140 8.57 8.34 21.14; H141 10.23 7.80 21.40; C142 6.17 8.06 23.31; C143 5.70 6.94 22.39; C144 4.36 6.37 22.86; O145 5.58 7.40 21.07; H146 7.12 8.47 22.97; H147 6.29 7.68 24.33; H148 5.43 8.86 23.33; H149 6.45 6.13 22.41; H150 4.01 5.59 22.18; H151 3.61 7.16 22.89; H152 4.45 5.95 23.86; C153 3.21 9.44 21.03; C154 2.87 8.56 19.84; C155 1.64 9.09 19.14; O156 3.96 8.47 18.90; H157 3.24 10.49 20.73; H158 4.16 9.16 21.48; H159 2.42 9.34 21.79; H160 2.67 7.54 20.21; H161 1.80 10.13 18.83; H162 1.37 8.52 18.25; H163 0.79 9.09 19.83; C164 6.15 11.38 20.01; C165 7.18 10.26 19.95; C166 8.56 10.81 19.64; O167 6.83 9.30 18.97; H168 6.19 11.99 19.10; H169 6.34 12.03 20.86; H170 5.15 10.97 20.10; H171 7.19 9.78 20.94; H172 9.33 10.03 19.66; H173 8.85 11.59 20.36; H174 8.56 11.25 18.64"}}, {"sort": "the reaction of a pose as DFT relaxed it", "equation": "Hf(OiPr)₄ → its products* (H–O formed)", "outcome": "A pose that the learned potential had reached from the gas, with springs keeping the precursor whole, reacted as DFT relaxed it. No barrier before that pose was searched for.", "values": [{"quantity": "reaction energy with all the products on the surface, from the layer and the gas apart", "eV": {"r²SCAN+rVV10": -1.86, "HSE06-D3(BJ)": -1.97, "optB88-vdW": -2.16, "rev-vdW-DF2": -1.45, "ωB97M-V": -2.07}, "agreement": "The slab's 5 methods with dispersion agree on the sign, and span 0.71 eV, or 38% of r²SCAN+rVV10's value."}], "states": [{"state": "the products on the surface", "energy_eV": -1.86, "height_of_its_Hf_above_the_undisturbed_layer's_highest_heavy_atom_Å": -2.6, "other_changes_among_the_surface's_own_bonds": "O77–H103 parted", "bonded_neighbours_Å": {"Hf130": "O145 1.91, O156 1.98, O134 2.00, O77 2.09, O167 2.19"}, "bader_charges_e": {"Hf130": 2.67}, "gap_eV": {"r²SCAN+rVV10": 4.37, "HSE06-D3(BJ)": 5.49}, "dipole_e_Å": 0.63}]}], "not_searched": ["The clean face's reaction Hf(OiPr)₄ → Hf(OiPr)₃* + OiPr* wasn't searched here."], "rates": {"celsius": [150, 250, 350], "gas_pressure_Pa": 10, "log10_collisions_with_a_site_per_second": [4.1, 4.1, 4.0], "the_whole_molecule": {"vibrations": "estimated", "entropy_of_adsorption_J_per_mol_K_at_250_C_and_1_bar": -230, "desorption": {"log10_prefactor_per_second_at_250_C": 19.9, "arrhenius_activation_energy_eV_at_250_C": {"r²SCAN+rVV10": 1.12, "rev-vdW-DF2": 0.93, "optB88-vdW": 1.48, "HSE06-D3(BJ)": 1.3, "ωB97M-V": 1.27}, "log10_rate_constant_per_second": {"r²SCAN+rVV10": [6.5, 9.1, 10.8], "rev-vdW-DF2": [8.7, 10.9, 12.3], "optB88-vdW": [2.2, 5.6, 7.9], "HSE06-D3(BJ)": [4.3, 7.3, 9.3], "ωB97M-V": [4.7, 7.7, 9.6], "spread": [6.5, 5.3, 4.4]}}, "log10_share_of_sites_taken_if_it_did_not_react": {"r²SCAN+rVV10": [-2.4, -5.0, -6.8], "rev-vdW-DF2": [-4.6, -6.8, -8.3], "optB88-vdW": [0.0, -1.6, -3.9], "HSE06-D3(BJ)": [-0.4, -3.3, -5.3], "ωB97M-V": [-0.7, -3.6, -5.6], "spread": [4.6, 5.2, 4.4]}}, "reactions": [{"equation": "O–H* + Hf(OiPr)₄ → O–Hf(OiPr)₃* + iPrOH", "vibrations": "estimated", "over_its_transition_state_from_the_bound_molecule": {"log10_prefactor_per_second_at_250_C": 8.8, "log10_rate_constant_per_second": {"r²SCAN+rVV10": [9.5, 9.4, 9.3], "rev-vdW-DF2": [6.1, 6.6, 7.0], "optB88-vdW": [7.6, 7.8, 8.0], "HSE06-D3(BJ)": [7.9, 8.1, 8.2], "ωB97M-V": [9.6, 9.5, 9.4], "spread": [3.5, 2.9, 2.4]}}, "log10_rate_per_site_per_second_if_it_were_the_only_reaction": {"r²SCAN+rVV10": [4.1, 3.9, 2.5], "rev-vdW-DF2": [1.4, -0.2, -1.3], "optB88-vdW": [4.1, 4.1, 3.8], "HSE06-D3(BJ)": [4.1, 4.0, 2.9], "ωB97M-V": [4.1, 4.0, 3.6], "spread": [2.7, 4.3, 5.1]}}, {"equation": "O–[C₃H₉Si]* + Hf(OiPr)₄ → O–Hf(OiPr)₃* + [C₃H₉Si]OiPr, where the inhibitor's group is in square brackets", "note": "No barrier was found on the path to its product, so its rate is an upper limit.", "vibrations": "estimated", "desorption_of_its_by_product": {"log10_rate_constant_per_second": {"r²SCAN+rVV10": ["at once", "at once", "at once"], "rev-vdW-DF2": ["at once", "at once", "at once"], "optB88-vdW": [12.1, "at once", "at once"], "HSE06-D3(BJ)": ["at once", "at once", "at once"], "ωB97M-V": [10.8, 12.9, "at once"]}}, "log10_chance_that_a_colliding_molecule_reacts_before_it_leaves": {"r²SCAN+rVV10": [0.0, 0.0, 0.0], "rev-vdW-DF2": [0.0, 0.0, -0.7], "optB88-vdW": [0.0, 0.0, 0.0], "HSE06-D3(BJ)": [0.0, 0.0, 0.0], "ωB97M-V": [0.0, 0.0, 0.0], "spread": [0.0, 0.0, 0.7]}, "log10_rate_per_site_per_second_if_it_were_the_only_reaction": {"r²SCAN+rVV10": [4.1, 4.1, 4.0], "rev-vdW-DF2": [4.1, 4.0, 3.3], "optB88-vdW": [4.1, 4.1, 4.0], "HSE06-D3(BJ)": [4.1, 4.1, 4.0], "ωB97M-V": [4.1, 4.1, 4.0], "spread": [0.0, 0.1, 0.7]}}, {"equation": "Hf(OiPr)₄ → its products* (H–O formed)", "note": "No barrier was found on the path to its product. By r²SCAN+rVV10 at 150 °C its product mostly falls back, so its rate rests on the assumed further step, and would be higher if that is quicker.", "vibrations": "estimated", "log10_rate_per_site_per_second_if_it_were_the_only_reaction": {"r²SCAN+rVV10": [1.5, -2.6, -5.3], "rev-vdW-DF2": [-3.4, -6.5, -8.6], "optB88-vdW": [4.1, 0.3, -2.9], "HSE06-D3(BJ)": [2.7, -1.6, -4.5], "ωB97M-V": [3.7, -0.6, -3.6], "spread": [7.5, 6.8, 5.7]}}]}}, "run_times": ["annealing of the layer with the learned potential PET-MAD and D3(BJ), 2 runs (129 to 141 atoms): 707 to 1,006 s each on 16 vCPUs (AMD EPYC).", "search for the precursor's poses on the layer with the learned potential PET-MAD and D3(BJ), 2 runs (174 to 186 atoms): 828 to 947 s each on 16 vCPUs (Intel Xeon).", "search for the precursor's reaction in the layer with the learned potential PET-MAD and D3(BJ), 4 runs (174 to 186 atoms): 2,628 to 3,621 s each on 16 vCPUs (Intel Xeon).", "r²SCAN+rVV10 relaxation of a molecule in the DFT code, with the learned potential PET-MAD choosing the steps (45 atoms): 133 s on 16 vCPUs (AMD EPYC).", "r²SCAN+rVV10 single point of a molecule in the DFT code, with a search for lower electronic states (45 atoms): 87 s on 16 vCPUs (AMD EPYC).", "r²SCAN+rVV10 relaxation, with the learned potential PET-MAD choosing the steps, 21 runs (129 to 186 atoms): 34 to 981 s each on 16 vCPUs (AMD EPYC, Intel Xeon).", "anneals by molecular dynamics, and relaxations with a learned potential, and not DFT, 5 runs (174 to 186 atoms): 45 to 156 s each on one shared H100.", "r²SCAN+rVV10 single point, with a search for lower electronic states, 17 runs (129 to 186 atoms): 124 to 339 s each on 16 vCPUs (AMD EPYC, Intel Xeon).", "r²SCAN+rVV10 search for a saddle in the DFT code, with the learned potential PET-MAD choosing the steps, 4 runs (174 to 186 atoms): 79 to 117 s each on 16 vCPUs (AMD EPYC).", "r²SCAN+rVV10 held relaxation, with the learned potential PET-MAD choosing the steps (186 atoms): 67 s on 16 vCPUs (AMD EPYC).", "r²SCAN+rVV10 relaxation of a molecule in the DFT code, with the learned potential PET-MAD choosing the steps, 3 runs (12 to 24 atoms): 23 to 90 s each on 8 vCPUs (AMD EPYC, Intel Xeon).", "r²SCAN+rVV10 single point of a molecule in the DFT code, with a search for lower electronic states, 3 runs (12 to 24 atoms): 27 to 98 s each on 8 vCPUs (AMD EPYC, Intel Xeon).", "rev-vdW-DF2 single point, with a search for lower electronic states, 2 runs (129 to 141 atoms): 90 to 92 s each on 16 vCPUs (AMD EPYC).", "optB88-vdW single point, with a search for lower electronic states, 2 runs (129 to 141 atoms): 83 to 118 s each on 16 vCPUs (AMD EPYC, Intel Xeon).", "HSE06-D3(BJ) single point, with a search for lower electronic states (141 atoms): 21 s on one H100.", "ωB97M-V single point, with a search for lower electronic states (141 atoms): 47 s on one H200.", "rev-vdW-DF2 single point of a molecule in the DFT code, with a search for lower electronic states (45 atoms): 51 s on 16 vCPUs (AMD EPYC).", "optB88-vdW single point of a molecule in the DFT code, with a search for lower electronic states (45 atoms): 54 s on 16 vCPUs (AMD EPYC).", "HSE06-D3(BJ) single point of a molecule in the DFT code, with a search for lower electronic states (45 atoms): 15 s on one H200.", "ωB97M-V single point of a molecule in the DFT code, with a search for lower electronic states (45 atoms): 24 s on one H200.", "rev-vdW-DF2 single point of a molecule in the DFT code, with a search for lower electronic states, 3 runs (12 to 24 atoms): 20 to 86 s each on 8 vCPUs (AMD EPYC, Intel Xeon).", "optB88-vdW single point of a molecule in the DFT code, with a search for lower electronic states, 3 runs (12 to 24 atoms): 20 to 87 s each on 8 vCPUs (AMD EPYC, Intel Xeon).", "HSE06-D3(BJ) single point of a molecule in the DFT code, with a search for lower electronic states (12 atoms): 29 s on 8 vCPUs (AMD EPYC).", "ωB97M-V single point of a molecule in the DFT code, with a search for lower electronic states (12 atoms): 65 s on 8 vCPUs (AMD EPYC).", "HSE06-D3(BJ) single point of a molecule in the DFT code, with a search for lower electronic states, 2 runs (24 atoms): 41 to 76 s each on 16 vCPUs (Intel Xeon).", "ωB97M-V single point of a molecule in the DFT code, with a search for lower electronic states, 2 runs (24 atoms): 72 to 220 s each on 16 vCPUs (AMD EPYC, Intel Xeon).", "rev-vdW-DF2 single points on 8 structures in the DFT code, with a search for lower electronic states (186 atoms): 513 s on 16 vCPUs (AMD EPYC).", "optB88-vdW single points on 8 structures in the DFT code, with a search for lower electronic states (186 atoms): 1,843 s on 16 vCPUs (Intel Xeon).", "HSE06-D3(BJ) single points on 8 structures in the DFT code, with a search for lower electronic states (186 atoms): 5,871 s on 16 vCPUs (Intel Xeon).", "a run of the DFT code that needed more memory, 2 runs (174 to 186 atoms): 18,677 to 19,340 s each on 16 vCPUs (Intel Xeon).", "ωB97M-V single points on 8 structures in the DFT code, with a search for lower electronic states (186 atoms): 13,830 s on 32 vCPUs (Intel Xeon).", "r²SCAN+rVV10 force constants by finite differences in the DFT code, 12 runs (45 to 186 atoms): 550 to 2,922 s each on 16 vCPUs (AMD EPYC, Intel Xeon).", "HSE06-D3(BJ) single point, with a search for lower electronic states (129 atoms): 23 s on one H200.", "ωB97M-V single point, with a search for lower electronic states (129 atoms): 60 s on one H100.", "rev-vdW-DF2 single points on 7 structures in the DFT code, with a search for lower electronic states (174 atoms): 669 s on 16 vCPUs (Intel Xeon).", "optB88-vdW single points on 7 structures in the DFT code, with a search for lower electronic states (174 atoms): 1,320 s on 16 vCPUs (Intel Xeon).", "HSE06-D3(BJ) single points on 7 structures in the DFT code, with a search for lower electronic states (174 atoms): 10,024 s on 16 vCPUs (Intel Xeon).", "ωB97M-V single points on 7 structures in the DFT code, with a search for lower electronic states (174 atoms): 9,313 s on 32 vCPUs (Intel Xeon)."]}